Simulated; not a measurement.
{"material": "amorphous Sn₄₆Hf₃₀Zn₁₄In₁₀ oxide", "family": "amorphous oxide semiconductors", "design": {"base": "Sn", "second": "Hf", "second_percent": 30, "third": "In", "third_percent": 10, "fourth": "Zn", "fourth_percent": 14}, "nominal_atomic_percent": {"Hf": 10.68, "In": 3.56, "O": 64.41, "Sn": 16.37, "Zn": 4.98}, "method": "One cell of this glass, which learned potentials quenched from the melt and DFT then relaxed. One cell's values scatter about the glass's. Springs kept the hot anions from pairing. So fast a quench leaves more disorder than a real glass has, and the composition may really crystallise or unmix. VASP then calculated the cells in r²SCAN+rVV10 at one k-point, without spin. A cell counts as relaxed if no force is over 0.15 eV/Å. A learned potential proposes how the ions follow a strain or a field, and directions in which it slides are pinned. That can leave one cell's modulus a fifth too high. The moduli are Voigt's averages, an upper bound. Neighbours are counted within 1.32 times the cation's usual distance to its three nearest anions, and their means are over the cations. The mean bond length averages each kind of bond's median. The formation energy is from the elements' crystals and molecules, whose runs had their own cutoff and k-meshes, with no correction. The electrons' responses are plain r²SCAN's. ε∞ is from our DFT code, by perturbation theory on a 3×3×3 mesh, with the cells as VASP had relaxed them. The ions' part of κ is VASP's, with Born charges from a finite field at one k-point. The spectrum is VASP's, of independent electrons on a 3×3×3 mesh, with the empty bands raised by HSE06's shift. Tauc's line is fitted where α is 30,000 to 200,000 per cm, and no gap is given where it ends well below the cells' lowest transitions. The index is at 633 nm, from our DFT code's ε∞, with that spectrum's dispersion.", "check_against_measurements": {"summary": "Against measurements on dense films and bulk glasses of oxides and oxynitrides, this method's mean error, and its root-mean-square error in a change, were: density 1% low and 5% (45 cases); Young's modulus 18% low and 21% (29 cases); index 1% high and 3% (34 cases); dielectric constant κ 3% low and 37% (76 cases); Tauc gap 13% low and 23% (31 cases, and 1 with no value). Over amorphous materials of all sorts, they were 1% high and 2% for 50 bond lengths, and 1% high and 13% for 53 coordination numbers. No formation energy or thermal conductivity was compared. Those cases had ε∞ from VASP's finite field at one k-point, so the index and κ with our DFT code's ε∞ haven't been compared with measurements.", "properties": {"density": {"bar": "met", "least_change_taken_as_resolved": "12%"}, "Young's modulus": {"bar": "missed, with an error in a change of 21% (23% among films), against a bar of 11% and 64% for predicting no change", "least_change_taken_as_resolved": "26%"}, "refractive index": {"bar": "missed, with an error in a change of 4.1% among films, against a bar of 3.5% and 19% for predicting no change", "least_change_taken_as_resolved": "7%"}, "dielectric constant κ": {"bar": "missed, with an error in a change of 37% (45% among films), against a bar of 15% and 90% for predicting no change", "least_change_taken_as_resolved": "57%"}, "mean bond length": {"bar": "missed, with an error in a change of 2.7% among films, against a bar of 2% and 22% for predicting no change", "least_change_taken_as_resolved": "4%"}, "mean coordination number": {"bar": "missed, with an error in a change of 13% (15% among films), against a bar of 10% and 69% for predicting no change", "least_change_taken_as_resolved": "17%"}}}, "atoms_in_the_cell": {"Hf": 10, "In": 4, "O": 65, "Sn": 17, "Zn": 5}, "density_g_per_cm3": 7.325, "youngs_modulus_gpa": 120.275, "mean_coordination": 5.861, "mean_bond_length_angstrom": 2.083, "formation_energy_ev_per_atom": -2.303, "static_dielectric_constant": 16.526, "refractive_index": 2.091, "bulk_modulus_gpa": 114.32, "shear_modulus_gpa": 45.399, "electronic_dielectric_constant": 4.219, "hse06_gap_between_levels_at_gamma_ev": 3.152, "failures": [], "structure_from_the_learned_potential": {"cubic_cell_side_angstrom": 10.855, "positions_angstrom": {"Hf": [[2.148, 6.886, 2.979], [9.104, 9.412, 9.597], [8.405, 3.033, 3.842], [6.173, 6.349, 5.779], [3.866, 1.551, 1.696], [1.237, 4.766, 8.382], [6.684, 0.609, 10.056], [6.997, 1.227, 6.833], [9.347, 2.487, 9.85], [3.622, 7.098, 7.843]], "In": [[4.803, 7.782, 0.56], [0.282, 10.577, 7.482], [10.301, 9.655, 1.538], [0.749, 1.552, 2.557]], "O": [[9.978, 0.628, 9.057], [6.049, 10.175, 6.486], [2.672, 0.73, 3.266], [1.175, 8.957, 6.252], [9.167, 4.025, 8.719], [2.756, 2.884, 5.16], [0.606, 0.629, 5.658], [7.579, 5.341, 10.424], [0.2, 10.407, 3.379], [0.35, 5.926, 10.425], [0.733, 8.044, 1.747], [8.577, 9.39, 2.848], [3.005, 1.227, 10.706], [2.087, 2.819, 1.685], [8.057, 1.112, 3.255], [7.494, 10.154, 8.53], [6.875, 7.589, 7.468], [3.022, 9.14, 10.844], [4.642, 3.101, 0.691], [0.571, 3.013, 9.818], [7.473, 5.229, 7.002], [0.949, 5.289, 2.317], [2.473, 5.517, 6.91], [0.141, 9.206, 10.287], [2.892, 3.205, 7.955], [8.943, 7.746, 5.238], [4.663, 2.7, 3.198], [10.719, 0.805, 0.878], [7.039, 3.751, 2.54], [9.692, 8.871, 7.591], [10.373, 2.436, 3.921], [3.033, 8.694, 3.85], [6.607, 8.364, 4.797], [10.496, 5.956, 7.374], [3.88, 9.074, 7.989], [3.57, 5.731, 3.562], [0.692, 6.836, 4.477], [5.375, 10.814, 3.779], [5.556, 5.604, 1.325], [6.693, 6.052, 3.852], [9.02, 6.482, 2.213], [5.317, 4.557, 5.154], [8.122, 10.397, 0.328], [9.224, 4.738, 4.738], [8.078, 2.685, 5.811], [0.255, 3.508, 6.97], [5.253, 2.142, 6.257], [3.418, 10.693, 5.686], [7.604, 1.827, 8.574], [4.963, 5.516, 7.406], [5.086, 6.99, 9.439], [8.552, 0.044, 5.996], [1.924, 7.015, 8.863], [8.715, 7.668, 10.343], [7.62, 2.301, 0.155], [9.796, 3.978, 0.74], [5.451, 9.714, 10.167], [6.191, 8.571, 2.0], [2.969, 6.847, 1.075], [5.648, 0.672, 1.132], [4.934, 1.201, 9.046], [5.684, 3.961, 9.441], [2.588, 4.528, 10.096], [4.451, 7.5, 5.942], [1.884, 0.211, 8.626]], "Sn": [[1.77, 10.083, 4.627], [3.591, 10.456, 9.442], [9.323, 5.956, 0.295], [3.84, 4.038, 6.399], [3.892, 2.96, 9.655], [7.889, 9.065, 6.424], [5.195, 4.74, 3.12], [1.539, 7.754, 10.734], [7.652, 7.621, 3.131], [6.52, 5.673, 8.752], [10.713, 7.478, 6.165], [6.939, 10.555, 2.298], [6.49, 3.929, 0.545], [9.261, 4.332, 6.748], [1.095, 4.212, 0.637], [4.769, 9.284, 5.05], [4.155, 1.471, 4.723]], "Zn": [[5.828, 8.946, 8.417], [0.9, 2.533, 5.515], [9.574, 0.335, 4.419], [10.326, 5.657, 3.485], [0.996, 1.023, 10.147]]}}, "structure_relaxed_by_dft": {"cubic_cell_side_angstrom": 10.847, "positions_angstrom": {"Hf": [[2.137, 6.896, 2.973], [9.1, 9.416, 9.553], [8.39, 3.025, 3.865], [6.173, 6.336, 5.789], [3.857, 1.541, 1.702], [1.18, 4.739, 8.386], [6.683, 0.628, 10.081], [7.0, 1.211, 6.888], [9.364, 2.477, 9.88], [3.6, 7.083, 7.842]], "In": [[4.796, 7.772, 0.576], [0.281, 10.593, 7.444], [10.257, 9.664, 1.503], [0.72, 1.57, 2.514]], "O": [[9.984, 0.626, 9.03], [6.044, 10.173, 6.468], [2.647, 0.73, 3.247], [1.149, 8.972, 6.206], [9.258, 4.054, 8.753], [2.764, 2.88, 5.153], [0.584, 0.647, 5.612], [7.58, 5.334, 10.423], [0.184, 10.419, 3.328], [0.363, 5.912, 10.39], [0.715, 8.049, 1.734], [8.567, 9.385, 2.864], [3.024, 1.225, 10.682], [2.104, 2.819, 1.676], [8.022, 1.104, 3.295], [7.471, 10.199, 8.514], [6.882, 7.578, 7.47], [3.008, 9.159, 10.836], [4.64, 3.098, 0.696], [0.605, 3.002, 9.806], [7.464, 5.205, 7.028], [0.956, 5.288, 2.305], [2.459, 5.49, 6.929], [0.132, 9.236, 10.276], [2.884, 3.165, 7.953], [8.929, 7.739, 5.215], [4.669, 2.686, 3.196], [10.656, 0.859, 0.831], [7.038, 3.748, 2.556], [9.671, 8.861, 7.57], [10.358, 2.48, 3.88], [3.014, 8.687, 3.843], [6.584, 8.338, 4.799], [10.483, 5.944, 7.356], [3.907, 9.056, 7.986], [3.579, 5.752, 3.55], [0.684, 6.819, 4.467], [5.347, 10.782, 3.768], [5.553, 5.605, 1.326], [6.687, 6.036, 3.861], [9.012, 6.467, 2.2], [5.298, 4.559, 5.16], [8.129, 10.378, 0.326], [9.187, 4.733, 4.754], [8.082, 2.659, 5.851], [0.252, 3.492, 6.949], [5.265, 2.133, 6.267], [3.393, 10.689, 5.676], [7.644, 1.862, 8.616], [4.955, 5.508, 7.412], [5.081, 6.988, 9.441], [8.551, 0.037, 6.002], [1.889, 7.063, 8.836], [8.741, 7.654, 10.304], [7.629, 2.299, 0.198], [9.816, 3.965, 0.741], [5.458, 9.707, 10.191], [6.199, 8.549, 2.007], [2.954, 6.848, 1.063], [5.648, 0.677, 1.145], [4.967, 1.198, 9.023], [5.692, 3.948, 9.436], [2.605, 4.545, 10.064], [4.437, 7.477, 5.941], [1.893, 0.185, 8.596]], "Sn": [[1.755, 10.098, 4.583], [3.606, 10.45, 9.42], [9.333, 5.941, 0.283], [3.831, 4.024, 6.413], [3.894, 2.962, 9.649], [7.87, 9.052, 6.405], [5.192, 4.735, 3.124], [1.53, 7.775, 10.713], [7.661, 7.601, 3.145], [6.51, 5.664, 8.761], [10.702, 7.468, 6.153], [6.919, 10.532, 2.317], [6.49, 3.925, 0.562], [9.242, 4.305, 6.763], [1.128, 4.221, 0.628], [4.748, 9.27, 5.073], [4.164, 1.467, 4.732]], "Zn": [[5.844, 8.911, 8.462], [0.892, 2.56, 5.46], [9.549, 0.297, 4.402], [10.319, 5.605, 3.486], [1.014, 0.999, 10.12]]}}, "run_times": ["r²SCAN response to a field in our DFT code, 4 runs (99 to 101 atoms): 35 to 42 s each on one H100."]}